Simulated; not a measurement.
{"formula": "Y2Sc", "space_group": "R3m", "property": "electric field gradients and quadrupole couplings", "method": {"name": "r²SCAN", "program": "dft", "known_error": "In our tests on 74 crystals, none a known magnet or with a U, 83 quadrupole couplings lay typically 10% from the measured ones, but small ones can be far off, and in four salts with nearly degenerate d orbitals Fe's Mössbauer splittings were mostly 1.6 to 3 times too large."}, "notes": ["The gradients are for atoms at rest. Vzz is the tensor's principal value of largest size. A coupling is the size of eQVzz/h, for the isotope's tabulated quadrupole moment Q (Stone, IAEA, INDC(NDS)-0833, 2021). A site's number counts its element's sites in the structure's order.", "The gradients are those of the magnetic state, whose order, uneven filling of the orbitals or slight distortion can give a site a gradient or an asymmetry that the structure's symmetry forbids. Where it makes a site's atoms differ, the largest is given. An NQR line leaves out the hyperfine field of that order, which would split it.", "The remaining notes are on the crystal's structure and ground state.", "r²SCAN can give a metal moments that are too large, or that the real one lacks, and can choose the wrong order."], "caution": "Some of these results are doubtful; see the notes after them.", "values": {"sites": {"Y1": {"Vzz_1e21_V_per_m2": -0.54, "asymmetry": 0.0}, "Y2": {"Vzz_1e21_V_per_m2": 0.7, "asymmetry": 0.0}, "Sc": {"Vzz_1e21_V_per_m2": 0.31, "asymmetry": 0.0, "Vzz_axis": "along c", "isotope": "45Sc", "quadrupole_coupling_size_MHz": 1.66, "highest_NQR_line_MHz": 0.356}}}, "structure": {"cell": {"a": 3.527, "c": 25.473}, "sites": [["Y", "3a", 0, 0, 0], ["Y", "3a", 0, 0, 0.2163], ["Sc", "3a", 0, 0, 0.4421]], "relaxed_in": "r²SCAN", "starting_structure": "a calculated one, made by putting other elements into a structure from the Materials Project or the Crystallography Open Database and relaxing it with the learned potential PET-OMat"}, "ground_state": {"method": "r²SCAN", "program": "dft", "energy_above_hull_meV_per_atom": 53, "magnetic_order": "ferrimagnetic"}, "notes_on_the_results": {"notes": ["At Y1 and Y2, a coarser mesh of k-points may change the gradient by up to a quarter, or by 0.04 × 10²¹ V/m² where it is small.", "The remaining notes are on the crystal's structure and ground state.", "Another structure of this formula, one from Alexandria in space group C2/m, lies 20 meV per atom below the crystal."]}, "run_times": {"this_property": ["r²SCAN single point with electric field gradients, 2 runs (3 atoms, spin-polarised): 47 s (5,488 k-points) and 4.1 min (12,250 k-points) on 16 vCPUs."]}}